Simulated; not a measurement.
{"formula": "Ti4Pt3Cu4", "space_group": "Immm", "property": "magnetic ground state among collinear orders", "method": {"name": "r²SCAN", "program": "dft", "known_error": "On metals with no moment on V to Ni or in an f shell in our tests, it told rightly whether a magnet has a net moment or is an antiferromagnet in 4 of 7, gave moments to 7 of 18 that have no magnetic order, and made weak magnets' moments several times too large. Its competing phases and elements may have used any of our builds. Put on one zero, their energies agreed within 0.13 meV per atom in nine of ten, but about one magnetic run in fifty ended in another state."}, "notes": ["The moments are spins alone, and a site's is that within a sphere whose radius is about 0.4 of its atom's shortest bond.", "A label such as Ti1 counts that element's sites, in the structure's order.", "The values with spin–orbit coupling rest on a further run, with no atom moved and the spins started along c. All the others leave it out."], "caution": "Some of these results are doubtful; see the notes after them.", "values": {"magnetic_order": "antiferromagnetic", "kind_of_order_is_decided_in_this_method": false, "net_moment_μB_per_formula_unit": 0.0, "site_moments_μB": {"Ti1": [0.31, -0.31], "Ti2": [0.39, -0.39]}, "with_spin_orbit": {"sizes_of_spin_moments_μB": {"Ti": 0.33}}, "without_it_on_the_same_k_points": {"sizes_of_spin_moments_μB": {"Ti": 0.33}}, "list_of_orders": [{"order": "the ground state's order (spins opposed in none of the Ti2–Ti2 pairs at 2.92 Å, none of the Ti1–Ti1 pairs at 3.73 Å, all at 4.61 Å, all of the Ti1–Ti2 pairs at 4.64 Å and none of the Ti1–Ti1 pairs at 4.66 Å)", "energy_meV_per_magnetic_atom": -0.6}, {"order": "spins opposed in none of the Ti2–Ti2 pairs at 2.92 Å, all of the Ti1–Ti1 pairs at 3.73 Å, half at 4.61 Å, half of the Ti1–Ti2 pairs at 4.64 Å and all of the Ti1–Ti1 pairs at 4.66 Å", "energy_meV_per_magnetic_atom": -0.3}, {"order": "spins opposed in none of the Ti2–Ti2 pairs at 2.92 Å, none of the Ti1–Ti1 pairs at 3.73 Å, none at 4.61 Å, all of the Ti1–Ti2 pairs at 4.64 Å and none of the Ti1–Ti1 pairs at 4.66 Å", "energy_meV_per_magnetic_atom": 0}]}, "structure": {"cell": {"a": 2.792, "b": 3.726, "c": 29.869}, "sites": [["Ti", "4i", 0, 0, 0.1833], ["Ti", "4i", 0, 0, 0.4511], ["Pt", "2a", 0, 0, 0], ["Pt", "4i", 0, 0, 0.3615], ["Cu", "4i", 0, 0, 0.0927], ["Cu", "4i", 0, 0, 0.2692]], "relaxed_in": "r²SCAN", "starting_structure": "a calculated one from the Alexandria database"}, "ground_state": {"method": "r²SCAN", "program": "dft", "energy_above_hull_meV_per_atom": 31}, "notes_on_the_results": {"notes": ["By their coarse meshes of k-points, the list's energies can be several meV off.", "The magnetic order is undecided, since the lowest states are too close to rank with confidence. One of them has a net moment of 0.8 μB per formula unit, and the values are for another. Spins are parallel out to 4.04 Å, and opposed in all of the Ti1–Ti1 pairs at 4.61 Å and in all of the Ti1–Ti2 pairs at 4.64 Å. The spins form alternating (010) layers, 1.9 Å apart. DFT often gives a metal weak moments that the real one lacks, so this one's may not be real.", "This is the lowest state found from 17 collinear starts. The list's distances and energies, per Ti, are from rougher runs with fewer k-points, on the structure relaxed from parallel spins. With the full k-points, and relaxed only where that promised a gain, this state lies 1.2 meV per Ti below the state that parallel spins led to. Relaxing this order promised next to no gain, so its structure is the one to which the parallel start relaxed. Some spins of a parallel start turned over by themselves, so there is no relaxed parallel state to compare with. The list leaves out further states, from +0.2 up."]}}